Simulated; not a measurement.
{"material": "amorphous SiO₂/largely crystalline HfO₂ with an oxide layer of 50% Al and 50% Ca", "family": "dipole layers between amorphous silica and largely crystalline hafnia", "design": {"dopant": "Ca", "codopant": "Al", "share": 50}, "added_cations_1e14_per_cm2": {"Al": 3.63, "Ca": 3.63}, "method": "Learned potentials made this structure. NEP89 quenched the two films, and PET-MAD relaxed them, and then, with every mass set to 25 u, melted the middle of the stack at 5000 K, held it at 3200 K for 4.5 ps, cooled it to 1400 K in 9 ps and then to 100 K, and relaxed it. r²SCAN at 500 eV (PAW, Γ point, dipole correction) then relaxed it for up to 12 steps, towards 0.12 eV/Å. Atoms tagged 0 stayed where the potentials put them, and those tagged 2 moved as one body. The undoped stacks' and crystalline oxides' values were calculated beforehand in the DFT code, with the same PAW files. A threshold shift is the vacuum step of a blank, which is the same stack with a layer of HfO₂, less this stack's.", "check_against_measurements": "This method missed its check: for six elements, differences between mean shifts were 0.32 V off, where 0.25 was allowed and predicting no change gives 0.44. That supports a large change's direction, and not its size. The other quantities are unchecked. Measured with Al alone, in other stacks: +40 mV for each 10¹⁴/cm² (Suarez-Segovia et al., IEEE Electron Device Letters), and +0.12 V for 0.56 nm of its oxide (Zheng et al., IEEE Transactions on Electron Devices, 2022). No measured shift was compared for Ca.", "limits": "There is no silicon channel, gate metal or fixed charge, and the layer was put at the interface by hand. The potentials have no explicit long-range electrostatics. PET-MAD's energies favour large dipoles more than r²SCAN's do, so it probably exaggerates differences between layers. The slab's free faces can set its gap. The melt's height is fixed by an assumed volume for each oxide, which the added thickness mostly repeats.", "note": "This is one small glass. Its step scatters from glass to glass by 0.6 to 1.2 V, depending on the layer, so only the mean of many is a prediction. A state's shares are as the DFT code divides it among the atoms, and another division would give other shares.", "zero_of_the_shifts": "The blank only adds HfO₂ to HfO₂, which should shift nothing, yet its vacuum step lies 0.26 ± 0.05 V from that of the stack with no layer, for an unknown cause. So the zero of these shifts is unsure by about that much, and those from the blank were mostly more negative than the measured ones.", "threshold_shift_of_all_cells_V": {"mean": -0.407, "standard_error": 0.08, "cells": 128, "mean_from_the_stack_with_no_layer": -0.143}, "r2SCAN": {"vacuum_step_hafnia_less_silica_eV": -0.658, "slab_gap_eV": 4.396, "highest_filled_state_shares": {"O": 0.96, "Si": 0.0, "Hf": 0.02, "Ca": 0.01, "Al": 0.02}, "lowest_empty_state_shares": {"O": 0.49, "Si": 0.02, "Hf": 0.44, "Ca": 0.04, "Al": 0.01}, "threshold_shift_V": -0.835, "largest_force_left_eV_per_angstrom": 0.079, "dopants": {"Al": {"effective_coordination_number": 3.95, "oxygen_bond_angstrom": 1.774, "share_of_its_oxygens_on_Si": 0.31, "share_of_its_oxygens_on_Hf": 0.62}, "Ca": {"effective_coordination_number": 4.63, "oxygen_bond_angstrom": 2.299, "share_of_its_oxygens_on_Si": 0.06, "share_of_its_oxygens_on_Hf": 0.82}}, "Si_O_Si_bridges": 45, "oxygens_on_one_Si": 6, "O_O_bonds": 0}, "HSE06_on_that_structure": {"vacuum_step_hafnia_less_silica_eV": -0.736, "slab_gap_eV": 5.46}, "structure_from_the_learned_potentials": {"cell_angstrom": [10.5, 10.5, 29.0], "elements": "O Si Si O O Si Si O O Si O O Si O O O O O Si O O O O O O O O O Si O O Si O O O Si Si O O O Si O O O Si O O Si O O Si Si Si O Si O O O O Si O O Si Si Si O Si Si O O O O Hf Hf O Hf Hf O O O Hf Hf O O O O O O O O O O Hf O O O Hf Hf Hf O O O O O O Hf O Hf O O O O O O O O O Hf Hf Hf O O O Hf O O O Hf O O Hf Hf Hf O O Hf O O Hf O O Hf O Hf O Ca Al Al Al O Ca Ca O Al O O O O Ca O O O", "tags": "100010111110100100110000101010101110111100001000010111000110101000100110121112112212122212122221121221112221121211222221211111121211212222111122111111111111111111", "positions_angstrom": [[0.687, 8.499, 10.385], [2.773, 7.508, 6.301], [5.548, 6.995, 7.105], [3.584, 1.217, 8.046], [3.264, 0.217, 10.506], [3.217, 6.475, 8.811], [10.232, 4.752, 10.823], [2.53, 1.912, 12.379], [4.061, 10.226, 12.938], [4.94, 9.607, 14.165], [7.759, 2.648, 9.298], [2.497, 7.604, 7.9], [2.862, 0.341, 12.08], [8.548, 8.969, 6.143], [0.393, 4.509, 6.879], [9.378, 9.655, 12.053], [6.854, 7.806, 7.617], [10.115, 5.268, 9.242], [3.724, 1.481, 9.59], [5.052, 5.59, 14.703], [9.142, 8.653, 8.713], [6.147, 5.694, 6.343], [2.276, 0.732, 5.913], [8.913, 0.657, 7.68], [0.707, 3.48, 11.08], [10.33, 0.14, 5.535], [1.486, 10.037, 12.446], [8.212, 4.478, 7.586], [0.372, 8.974, 11.916], [4.796, 1.503, 5.763], [8.888, 4.341, 11.642], [2.027, 4.667, 6.833], [3.084, 6.612, 10.388], [10.236, 0.28, 9.959], [5.225, 1.919, 9.956], [0.05, 9.358, 9.133], [6.212, 3.154, 9.633], [5.551, 8.091, 13.942], [4.686, 10.166, 17.873], [2.664, 6.719, 12.909], [6.69, 4.342, 7.044], [7.545, 0.778, 5.419], [4.416, 7.71, 6.148], [2.776, 3.269, 6.423], [8.976, 0.347, 11.001], [5.593, 3.934, 8.186], [2.401, 5.958, 5.865], [9.656, 5.201, 7.695], [9.346, 6.672, 7.084], [8.696, 1.73, 11.743], [8.824, 0.057, 6.148], [2.263, 3.168, 11.356], [1.065, 6.376, 13.015], [0.382, 7.895, 13.162], [1.202, 10.078, 6.241], [2.55, 5.073, 8.321], [4.798, 6.534, 8.465], [0.439, 5.982, 11.576], [2.779, 2.734, 9.899], [6.364, 1.635, 6.176], [6.536, 3.598, 11.195], [6.475, 1.238, 7.759], [7.877, 3.127, 12.063], [3.366, 1.736, 6.53], [7.773, 1.135, 8.742], [0.888, 9.844, 7.831], [3.604, 5.97, 11.789], [8.456, 7.984, 7.409], [6.737, 3.186, 5.931], [3.129, 4.409, 11.894], [7.686, 0.128, 10.014], [1.851, 8.677, 5.647], [4.468, 3.383, 19.327], [4.542, 2.304, 23.155], [2.255, 2.977, 15.86], [8.076, 3.611, 19.435], [1.191, 8.914, 19.486], [2.791, 1.156, 23.579], [4.547, 4.943, 18.021], [8.036, 10.417, 17.968], [2.789, 10.222, 22.052], [6.294, 10.22, 22.05], [2.759, 4.801, 19.923], [4.542, 3.557, 21.573], [7.539, 4.554, 17.787], [6.294, 8.848, 23.52], [9.792, 8.846, 23.531], [8.053, 8.809, 21.568], [0.863, 7.501, 18.03], [2.789, 6.408, 23.58], [3.897, 9.189, 15.362], [4.542, 0.833, 21.764], [9.789, 4.967, 22.056], [8.041, 6.085, 21.76], [6.293, 1.155, 23.578], [2.734, 10.104, 19.819], [7.956, 8.966, 19.436], [4.541, 7.555, 23.152], [4.487, 7.235, 15.77], [1.033, 8.809, 21.568], [8.044, 3.559, 21.571], [0.635, 0.109, 17.087], [6.257, 10.14, 19.907], [6.32, 4.838, 19.975], [1.041, 0.836, 21.763], [2.788, 4.968, 22.058], [4.54, 6.082, 21.765], [2.713, 6.14, 18.287], [2.822, 6.112, 16.213], [6.293, 3.597, 23.526], [6.114, 0.167, 14.46], [8.044, 0.836, 21.76], [9.718, 2.376, 18.797], [9.848, 9.672, 19.91], [1.04, 3.558, 21.576], [2.787, 8.848, 23.52], [6.291, 6.407, 23.579], [8.044, 2.303, 23.153], [6.291, 4.969, 22.055], [6.371, 6.167, 18.304], [4.542, 8.807, 21.568], [4.451, 7.412, 17.816], [4.702, 2.331, 17.538], [6.199, 0.963, 17.983], [6.25, 7.685, 19.602], [6.411, 2.318, 19.442], [6.605, 6.963, 16.404], [8.043, 7.555, 23.151], [8.485, 7.249, 18.521], [9.787, 3.595, 23.53], [9.465, 1.174, 16.99], [0.94, 3.482, 19.448], [1.038, 7.556, 23.152], [2.616, 2.39, 19.177], [9.788, 6.403, 23.58], [9.792, 10.217, 22.053], [9.791, 1.152, 23.581], [1.039, 6.084, 21.764], [4.532, 8.846, 19.383], [9.767, 4.682, 19.993], [9.928, 2.972, 16.074], [0.854, 4.316, 15.898], [2.791, 3.598, 23.531], [1.04, 2.302, 23.158], [9.43, 5.761, 16.216], [2.802, 1.044, 17.328], [8.171, 6.959, 15.444], [9.791, 7.098, 17.333], [6.023, 6.412, 13.466], [7.494, 2.793, 13.642], [4.214, 3.896, 15.893], [8.003, 4.079, 15.606], [7.677, 6.179, 13.977], [7.479, 1.222, 14.704], [0.762, 5.303, 14.134], [9.062, 0.533, 15.053], [2.79, 7.6, 19.69], [7.264, 1.888, 16.374], [0.183, 9.524, 15.012], [1.164, 4.735, 17.884], [9.268, 8.214, 16.004], [5.17, 6.152, 11.977]]}, "structure_after_r2SCAN": {"cell_angstrom": [10.5, 10.5, 29.0], "elements": "O Si Si O O Si Si O O Si O O Si O O O O O Si O O O O O O O O O Si O O Si O O O Si Si O O O Si O O O Si O O Si O O Si Si Si O Si O O O O Si O O Si Si Si O Si Si O O O O Hf Hf O Hf Hf O O O Hf Hf O O O O O O O O O O Hf O O O Hf Hf Hf O O O O O O Hf O Hf O O O O O O O O O Hf Hf Hf O O O Hf O O O Hf O O Hf Hf Hf O O Hf O O Hf O O Hf O Hf O Ca Al Al Al O Ca Ca O Al O O O O Ca O O O", "tags": "100010111110100100110000101010101110111100001000010111000110101000100110121112112212122212122221121221112221121211222221211111121211212222111122111111111111111111", "positions_angstrom": [[0.672, 8.618, 10.454], [2.773, 7.508, 6.301], [5.548, 6.995, 7.105], [3.584, 1.217, 8.046], [3.076, 0.372, 10.439], [3.217, 6.475, 8.811], [10.227, 4.892, 10.827], [2.416, 2.098, 12.354], [4.172, 10.669, 12.729], [4.999, 10.133, 14.009], [7.749, 2.657, 9.269], [2.497, 7.604, 7.9], [2.81, 0.559, 12.028], [8.548, 8.969, 6.143], [0.393, 4.509, 6.879], [9.409, 9.935, 12.147], [6.854, 7.806, 7.617], [10.115, 5.268, 9.242], [3.698, 1.59, 9.574], [4.914, 6.156, 14.81], [9.142, 8.653, 8.713], [6.147, 5.694, 6.343], [2.276, 0.732, 5.913], [8.913, 0.657, 7.68], [0.7, 3.627, 11.061], [10.33, 0.14, 5.535], [1.522, 10.189, 12.503], [8.212, 4.478, 7.586], [0.362, 9.183, 11.964], [4.796, 1.503, 5.763], [8.853, 4.545, 11.588], [2.027, 4.667, 6.833], [3.032, 6.683, 10.366], [10.202, 0.334, 9.93], [5.223, 1.932, 9.96], [0.05, 9.358, 9.133], [6.205, 3.167, 9.602], [5.43, 8.568, 13.792], [4.315, 11.163, 17.785], [2.571, 6.908, 12.887], [6.69, 4.342, 7.044], [7.545, 0.778, 5.419], [4.416, 7.71, 6.148], [2.776, 3.269, 6.423], [8.974, 0.524, 11.01], [5.593, 3.934, 8.186], [2.401, 5.958, 5.865], [9.656, 5.201, 7.695], [9.346, 6.672, 7.084], [8.646, 1.93, 11.717], [8.824, 0.057, 6.148], [2.255, 3.347, 11.328], [0.967, 6.617, 12.999], [0.291, 8.105, 13.177], [1.202, 10.078, 6.241], [2.55, 5.073, 8.321], [4.798, 6.534, 8.465], [0.406, 6.148, 11.557], [2.853, 2.916, 9.896], [6.364, 1.635, 6.176], [6.51, 3.762, 11.089], [6.475, 1.238, 7.759], [7.835, 3.354, 12.007], [3.366, 1.736, 6.53], [7.773, 1.135, 8.742], [0.888, 9.844, 7.831], [3.53, 6.136, 11.809], [8.456, 7.984, 7.409], [6.737, 3.186, 5.931], [3.093, 4.569, 11.941], [7.684, 0.185, 10.052], [1.851, 8.677, 5.647], [4.182, 4.483, 19.318], [4.16, 3.482, 23.087], [1.657, 3.692, 16.19], [7.76, 4.636, 19.394], [0.779, 10.096, 19.288], [2.409, 2.334, 23.511], [4.187, 5.96, 17.956], [7.672, 11.398, 17.944], [2.407, 11.4, 21.984], [5.912, 11.398, 21.982], [2.366, 5.991, 19.86], [4.16, 4.735, 21.506], [7.162, 5.512, 17.753], [5.912, 10.025, 23.452], [9.41, 10.024, 23.464], [7.671, 9.987, 21.501], [0.475, 8.484, 17.975], [2.407, 7.586, 23.513], [3.924, 9.894, 15.21], [4.16, 2.01, 21.696], [9.407, 6.144, 21.988], [7.659, 7.263, 21.693], [5.911, 2.333, 23.51], [2.37, 11.232, 19.751], [7.576, 9.979, 19.422], [4.159, 8.733, 23.084], [4.319, 7.976, 15.717], [0.651, 9.987, 21.501], [7.662, 4.737, 21.504], [0.375, 0.846, 17.478], [5.89, 11.22, 19.826], [5.95, 5.913, 19.919], [0.659, 2.014, 21.695], [2.406, 6.146, 21.991], [4.158, 7.26, 21.698], [2.342, 7.228, 18.189], [2.563, 7.078, 16.117], [5.911, 4.775, 23.458], [6.249, 0.588, 14.258], [7.662, 2.014, 21.692], [9.432, 3.394, 18.819], [9.442, 10.772, 19.857], [0.658, 4.735, 21.508], [2.405, 10.026, 23.452], [5.909, 7.585, 23.511], [7.662, 3.48, 23.086], [5.909, 6.147, 21.988], [6.04, 7.2, 18.287], [4.16, 9.985, 21.501], [4.201, 8.397, 17.741], [4.325, 3.346, 17.569], [5.805, 1.972, 17.95], [5.881, 8.736, 19.593], [6.092, 3.373, 19.394], [6.375, 7.805, 16.327], [7.661, 8.733, 23.084], [8.104, 8.25, 18.484], [9.405, 4.772, 23.462], [9.209, 1.981, 17.166], [0.623, 4.604, 19.442], [0.656, 8.734, 23.085], [2.317, 3.531, 19.31], [9.406, 7.581, 23.513], [9.41, 11.395, 21.986], [9.409, 2.33, 23.513], [0.657, 7.261, 21.697], [4.164, 9.882, 19.319], [9.404, 5.794, 19.909], [9.295, 3.747, 16.136], [0.24, 5.027, 16.004], [2.409, 4.775, 23.463], [0.658, 3.48, 23.09], [9.124, 6.538, 16.259], [2.446, 2.042, 17.624], [7.92, 7.658, 15.378], [9.429, 7.942, 17.348], [5.847, 6.869, 13.481], [7.43, 3.225, 13.571], [3.582, 4.798, 15.952], [7.361, 4.819, 15.578], [7.498, 6.698, 13.997], [7.358, 1.828, 14.74], [0.588, 5.6, 14.137], [8.955, 1.264, 15.265], [2.418, 8.767, 19.501], [6.78, 2.628, 16.234], [-0.027, 10.21, 15.092], [0.812, 5.782, 17.818], [8.977, 8.954, 15.904], [5.082, 6.37, 12.017]]}, "run_times": ["melt and quench of 2 cells with the learned potential PET-MAD, 64 runs (162 atoms): 1,917 to 4,628 s each on 4 vCPUs (AMD EPYC, Intel Xeon).", "r²SCAN relaxation, 128 runs (162 atoms): 103 to 1,247 s each on 16 vCPUs (AMD EPYC, Intel Xeon).", "HSE06 single point, 4 runs (162 atoms): 404 to 486 s each on 16 vCPUs (AMD EPYC)."]}